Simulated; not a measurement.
{"formula": "KCN", "space_group": "Pmmn", "property": "Seebeck coefficient against doping and temperature", "of": {"carriers": "holes"}, "method": {"name": "Boltzmann equation at a constant relaxation time, on r²SCAN's bands with spin–orbit coupling", "program": "The DFT code and BoltzTraP2 26.3.1", "known_error": "In our only tests with gaps over 1 eV in r²SCAN, on three oxides and TiCoSb, whose gaps reach 2.2 eV, it fell short of all 14 measured coefficients, typically by a third."}, "notes": ["BoltzTraP2 interpolated the bands from 199 k-points that symmetry leaves distinct, and misses further points near the edges by about 1 meV.", "Each mass is that of one parabolic band with as many holes and the same conductivity or Seebeck coefficient.", "The values without an axis are for grains of all orientations side by side.", "While one sign of carrier conducts, the coefficient depends on how the relaxation time changes with energy, and not on its length. The second set of values has scattering in proportion to the density of states, which in doped crystals missed measurements by more, nearly always falling short, and sometimes had the wrong sign.", "Doping only moves the Fermi level in the static crystal's bands, which is crude at 10²¹ per cm³. Phonon drag and polarons are left out, and whether the crystal can be so doped or so heated isn't calculated.", "The remaining notes are on the crystal's structure and ground state.", "The gap in r²SCAN is typically 20 to 30% too narrow, by our tests."], "caution": "Some of these results are doubtful; see the notes after them.", "values": {"net_doping_per_cm3": [1e+18, 1e+19, 1e+20, 1e+21], "seebeck_coefficient_microvolt_per_K": {"300 K": [668, 470, 275, 112], "600 K": [774, 575, 378, 195], "900 K": [831, 633, 435, 243]}, "seebeck_coefficient_with_scattering_by_density_of_states_microvolt_per_K": {"300 K": [605, 407, 215, 53], "600 K": [698, 500, 304, 120], "900 K": [767, 569, 371, 184]}, "seebeck_coefficient_by_axis_microvolt_per_K": {"a": {"300 K": [660, 462, 268, 109], "600 K": [779, 581, 385, 206], "900 K": [846, 647, 450, 259]}, "b": {"300 K": [672, 474, 280, 121], "600 K": [785, 587, 390, 207], "900 K": [840, 641, 444, 250]}, "c": {"300 K": [668, 470, 276, 108], "600 K": [763, 565, 368, 181], "900 K": [817, 619, 421, 228]}}, "conductivity_over_relaxation_time_1e18_per_ohm_m_s": {"300 K": [0.0071, 0.07, 0.7, 6.1], "600 K": [0.0054, 0.054, 0.53, 4.8], "900 K": [0.0041, 0.041, 0.41, 3.8]}, "conductivity_over_relaxation_time_by_axis_1e18_per_ohm_m_s": {"a": {"300 K": [0.0048, 0.048, 0.47, 3.9], "600 K": [0.0036, 0.036, 0.35, 3.2], "900 K": [0.0029, 0.029, 0.29, 2.7]}, "b": {"300 K": [0.0061, 0.06, 0.6, 5.5], "600 K": [0.005, 0.05, 0.49, 4.6], "900 K": [0.004, 0.04, 0.4, 3.8]}, "c": {"300 K": [0.01, 0.1, 1.0, 9.0], "600 K": [0.0076, 0.076, 0.75, 6.6], "900 K": [0.0055, 0.055, 0.54, 5.0]}}, "fermi_level_below_the_valence_band_top_eV": {"300 K": [-0.14, -0.08, -0.01, 0.08], "600 K": [-0.34, -0.22, -0.1, 0.04], "900 K": [-0.57, -0.39, -0.21, -0.02]}, "conductivity_mass_in_electron_masses": {"300 K": [4.0, 4.0, 4.1, 4.6], "600 K": [5.2, 5.2, 5.3, 5.9], "900 K": [6.8, 6.8, 6.9, 7.4]}, "seebeck_mass_in_electron_masses": {"300 K": [3.9, 3.9, 3.9, 4.1], "600 K": [4.4, 4.4, 4.4, 4.6], "900 K": [4.6, 4.6, 4.6, 4.6]}, "highest_power_factor_over_relaxation_time_1e10_W_per_m_K2_s": {"300 K": 7.8, "600 K": 18, "900 K": 23}, "doping_at_that_power_factor_per_cm3": {"300 K": 7e+20, "600 K": 1e+21, "900 K": 1e+21}, "seebeck_coefficient_at_that_power_factor_microvolt_per_K": {"300 K": 136, "600 K": 195, "900 K": 243}, "gap_of_these_bands_eV": 5.68}, "structure": {"origin_choice": 2, "cell": {"a": 4.199, "b": 6.085, "c": 5.3}, "sites": [["K", "2a", 0.25, 0.25, 0.225], ["C", "2b", 0.25, 0.75, 0.3593], ["N", "2b", 0.25, 0.75, 0.1387]], "relaxed_in": "r²SCAN", "starting_structure": "a calculated one from the Materials Cloud three-dimensional crystals database, as copied in the data set Massive Atomic Diversity"}, "ground_state": {"method": "r²SCAN", "program": "dft", "energy_above_hull_meV_per_atom": 121, "magnetic_order": "none"}, "notes_on_the_results": {"notes": ["The bands have a gap of 5.68 eV, against a gap of 5.68 eV without spin–orbit coupling.", "Within 0.3 eV of their top, the valence bands have maxima at the zone-boundary point k = (0, 0, 0.5) (one valley). Here k is in the reciprocal axes of the conventional cell. Valleys with a barrier of under 15 meV between them count as one.", "The highest power factor is sought among the dopings of 10¹⁷ to 10²¹ per cm³ that give the coefficient the carriers' own sign, and leave the Fermi level within 0.5 eV of the gap. At 600 and 900 K it is still rising at one of those limits."]}, "run_times": {"this_property": ["r²SCAN+SOC single point with band energies, 2 runs (6 atoms, 72 k-points): 9 s (bands at 154 k-points) and 15 s (bands at 60 k-points) on 16 vCPUs (Intel Xeon).", "r²SCAN+SOC single point with band energies (6 atoms, 72 k-points, bands at 25 k-points): 10 s on 4 vCPUs (Intel Xeon).", "BoltzTraP2, band interpolation and Boltzmann transport (6 atoms, 7 bands, 199 irreducible k-points): 4 s on 4 vCPUs (AMD EPYC).", "BoltzTraP2, band interpolation and search for valleys (6 atoms, 7 bands, 199 irreducible k-points): 2 s on 4 vCPUs (AMD EPYC).", "Together these used 7.5 vCPU-minutes."]}}